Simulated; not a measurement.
{"series": "Ions by the loss of Et from SnEtₙCl, in the gas", "what_changes": "the number of Et ligands, n", "about": "These values are gathered from the members' own records, and the series may have further members that aren't given here. A pair of members is compared in the methods that have both. The methods disagree on it if two put it in opposite orders, each by more than any stated margin, and it's otherwise too close to tell if one is within that margin. Signs are counted likewise. A percentage is null where the mean size is within the margin. Agreement between methods doesn't show that they're right.", "quantities": [{"quantity": "the threshold at 0 K of dissociative attachment, with the electron on what is lost, in eV", "methods_and_checks": ["A threshold is the least energy that an electron has to bring for the parts at rest, with no barrier or resonance calculated, and a negative one means that the step gives out energy. Single points in PySCF, in a triple-zeta basis with diffuse functions (quadruple zeta for CCSD(T)), on ωB97X-D3(BJ) structures, with a shared spin–orbit shift and, unless the value is vertical, zero-point energy. A member may never have been made. Each ion has the lowest form that any start reached. Other isomers weren't searched for, and may lie lower. Thresholds of attachment aren't checked against measurements."], "members": [{"member": "e⁻ + SnEtCl → SnCl + C2H5⁻", "ωB97M-V": 2.39, "PBE0-D3(BJ)": 2.48, "r²SCAN-D4": 2.38, "B2GP-PLYP-D3(BJ)": 2.49, "CCSD(T)": 2.42}, {"member": "e⁻ + SnEt2Cl → SnEtCl + C2H5⁻", "ωB97M-V": 1.49, "PBE0-D3(BJ)": 1.65, "r²SCAN-D4": 1.63, "B2GP-PLYP-D3(BJ)": 1.52, "CCSD(T)": 1.48}, {"member": "e⁻ + SnEt3Cl → SnEt2Cl + C2H5⁻", "ωB97M-V": 2.99, "PBE0-D3(BJ)": 3.0, "r²SCAN-D4": 2.84, "B2GP-PLYP-D3(BJ)": 3.05}], "agreement": {"margin": 0.05, "all methods": {"on_each_member's_sign": {"agree": 3, "disagree": 0}, "on_each_pair's_order": {"agree": 3, "disagree": 0}}, "PBE0-D3(BJ) against ωB97M-V": {"on_each_member's_sign": {"agree": 3, "disagree": 0}, "on_each_pair's_order": {"agree": 3, "disagree": 0}, "mean_difference": 0.0867, "mean_absolute_difference_as_percent_of_the_mean_size": 3.8, "mean_absolute_difference_in_changes_between_members_as_percent_of_their_mean_size": 10.0}, "r²SCAN-D4 against ωB97M-V": {"on_each_member's_sign": {"agree": 3, "disagree": 0}, "on_each_pair's_order": {"agree": 3, "disagree": 0}, "mean_difference": -0.00667, "mean_absolute_difference_as_percent_of_the_mean_size": 4.4, "mean_absolute_difference_in_changes_between_members_as_percent_of_their_mean_size": 19.3}, "B2GP-PLYP-D3(BJ) against ωB97M-V": {"on_each_member's_sign": {"agree": 3, "disagree": 0}, "on_each_pair's_order": {"agree": 3, "disagree": 0}, "mean_difference": 0.0633, "mean_absolute_difference_as_percent_of_the_mean_size": 2.8, "mean_absolute_difference_in_changes_between_members_as_percent_of_their_mean_size": 4.7}, "CCSD(T) against ωB97M-V": {"on_each_member's_sign": {"agree": 2, "disagree": 0}, "on_each_pair's_order": {"agree": 1, "disagree": 0}, "mean_difference": 0.01, "mean_absolute_difference_as_percent_of_the_mean_size": 1.0, "mean_absolute_difference_in_changes_between_members_as_percent_of_their_mean_size": 4.4}}}, {"quantity": "the threshold at 0 K of dissociative ionisation, in eV", "methods_and_checks": ["A threshold is the least energy that an electron has to bring for the parts at rest, with no barrier or resonance calculated, and a negative one means that the step gives out energy. Single points in PySCF, in a triple-zeta basis with diffuse functions (quadruple zeta for CCSD(T)), on ωB97X-D3(BJ) structures, with a shared spin–orbit shift and, unless the value is vertical, zero-point energy. A member may never have been made. Each ion has the lowest form that any start reached. Other isomers weren't searched for, and may lie lower. The check that follows covers only the members that are marked as within it. On 16 measured thresholds of dissociative ionisation (of halomethanes, three hydrides and three carbonyls), ωB97M-V is off by a mean of 0.25 eV (2.1%), which passes the limit of 3% that was set beforehand, as do its trends."], "members": [{"member": "e⁻ + SnEtCl → SnCl⁺ + C2H5 + 2 e⁻", "ωB97M-V": 9.31, "PBE0-D3(BJ)": 9.28, "r²SCAN-D4": 9.18, "B2GP-PLYP-D3(BJ)": 9.28, "CCSD(T)": 9.36}, {"member": "e⁻ + SnEt2Cl → SnEtCl⁺ + C2H5 + 2 e⁻", "ωB97M-V": 9.36, "PBE0-D3(BJ)": 9.24, "r²SCAN-D4": 9.08, "B2GP-PLYP-D3(BJ)": 9.26, "CCSD(T)": 9.45}, {"member": "e⁻ + SnEt3Cl → SnEt2Cl⁺ + C2H5 + 2 e⁻", "ωB97M-V": 9.5, "PBE0-D3(BJ)": 9.34, "r²SCAN-D4": 9.2, "B2GP-PLYP-D3(BJ)": 9.43}], "agreement": {"margin": 0.05, "all methods": {"on_each_member's_sign": {"agree": 3, "disagree": 0}, "on_each_pair's_order": {"agree": 1, "disagree": 1, "too_close_to_tell": 1}}, "PBE0-D3(BJ) against ωB97M-V": {"on_each_member's_sign": {"agree": 3, "disagree": 0}, "on_each_pair's_order": {"agree": 2, "disagree": 0, "too_close_to_tell": 1}, "mean_difference": -0.103, "mean_absolute_difference_as_percent_of_the_mean_size": 1.1, "mean_absolute_difference_in_changes_between_members_as_percent_of_their_mean_size": 68.4}, "r²SCAN-D4 against ωB97M-V": {"on_each_member's_sign": {"agree": 3, "disagree": 0}, "on_each_pair's_order": {"agree": 1, "disagree": 0, "too_close_to_tell": 2}, "mean_difference": -0.237, "mean_absolute_difference_as_percent_of_the_mean_size": 2.5, "mean_absolute_difference_in_changes_between_members_as_percent_of_their_mean_size": 89.5}, "B2GP-PLYP-D3(BJ) against ωB97M-V": {"on_each_member's_sign": {"agree": 3, "disagree": 0}, "on_each_pair's_order": {"agree": 2, "disagree": 0, "too_close_to_tell": 1}, "mean_difference": -0.0667, "mean_absolute_difference_as_percent_of_the_mean_size": 0.7, "mean_absolute_difference_in_changes_between_members_as_percent_of_their_mean_size": 36.8}, "CCSD(T) against ωB97M-V": {"on_each_member's_sign": {"agree": 2, "disagree": 0}, "on_each_pair's_order": {"agree": 0, "disagree": 0, "too_close_to_tell": 1}, "mean_difference": 0.07, "mean_absolute_difference_as_percent_of_the_mean_size": 0.7, "mean_absolute_difference_in_changes_between_members_as_percent_of_their_mean_size": null}}}, {"quantity": "the threshold at 0 K of dissociative attachment, with the electron on what remains, in eV", "methods_and_checks": ["A threshold is the least energy that an electron has to bring for the parts at rest, with no barrier or resonance calculated, and a negative one means that the step gives out energy. Single points in PySCF, in a triple-zeta basis with diffuse functions (quadruple zeta for CCSD(T)), on ωB97X-D3(BJ) structures, with a shared spin–orbit shift and, unless the value is vertical, zero-point energy. A member may never have been made. Each ion has the lowest form that any start reached. Other isomers weren't searched for, and may lie lower. Thresholds of attachment aren't checked against measurements."], "members": [{"member": "e⁻ + SnEtCl → SnCl⁻ + C2H5", "ωB97M-V": 0.85, "PBE0-D3(BJ)": 0.71, "r²SCAN-D4": 0.49, "B2GP-PLYP-D3(BJ)": 0.85, "CCSD(T)": 0.83}, {"member": "e⁻ + SnEt2Cl → SnEtCl⁻ + C2H5", "ωB97M-V": 0.01, "PBE0-D3(BJ)": -0.01, "r²SCAN-D4": -0.16, "B2GP-PLYP-D3(BJ)": -0.02, "CCSD(T)": 0.0}, {"member": "e⁻ + SnEt3Cl → SnEt2Cl⁻ + C2H5", "ωB97M-V": 0.44, "PBE0-D3(BJ)": 0.44, "r²SCAN-D4": 0.21, "B2GP-PLYP-D3(BJ)": 0.42}], "agreement": {"margin": 0.05, "all methods": {"on_each_member's_sign": {"agree": 2, "disagree": 0, "too_close_to_tell": 1}, "on_each_pair's_order": {"agree": 3, "disagree": 0}}, "PBE0-D3(BJ) against ωB97M-V": {"on_each_member's_sign": {"agree": 2, "disagree": 0, "too_close_to_tell": 1}, "on_each_pair's_order": {"agree": 3, "disagree": 0}, "mean_difference": -0.0533, "mean_absolute_difference_as_percent_of_the_mean_size": 12.3, "mean_absolute_difference_in_changes_between_members_as_percent_of_their_mean_size": 16.7}, "r²SCAN-D4 against ωB97M-V": {"on_each_member's_sign": {"agree": 2, "disagree": 0, "too_close_to_tell": 1}, "on_each_pair's_order": {"agree": 3, "disagree": 0}, "mean_difference": -0.253, "mean_absolute_difference_as_percent_of_the_mean_size": 58.5, "mean_absolute_difference_in_changes_between_members_as_percent_of_their_mean_size": 22.6}, "B2GP-PLYP-D3(BJ) against ωB97M-V": {"on_each_member's_sign": {"agree": 2, "disagree": 0, "too_close_to_tell": 1}, "on_each_pair's_order": {"agree": 3, "disagree": 0}, "mean_difference": -0.0167, "mean_absolute_difference_as_percent_of_the_mean_size": 3.8, "mean_absolute_difference_in_changes_between_members_as_percent_of_their_mean_size": 3.6}, "CCSD(T) against ωB97M-V": {"on_each_member's_sign": {"agree": 1, "disagree": 0, "too_close_to_tell": 1}, "on_each_pair's_order": {"agree": 1, "disagree": 0}, "mean_difference": -0.015, "mean_absolute_difference_as_percent_of_the_mean_size": 3.5, "mean_absolute_difference_in_changes_between_members_as_percent_of_their_mean_size": 1.2}}}]}